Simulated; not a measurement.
{"formula": "Ba2LaAlSe5", "space_group": "Cmc2_1", "property": "Bader charges", "method": {"name": "r²SCAN+rVV10, with Bader's analysis of the density", "program": "our DFT code", "known_error": "In our tests on over 100 crystals, our DFT code's and VASP's mean charges of an element differed by 0.01 e in the median, and by about 0.3 e at most, in perchlorates, where our DFT code's match a calculation with all the electrons."}, "notes": ["Sites are numbered by element in the order of the structure's list, and are given only where an element's atoms differ by 0.05 e or more.", "A Bader charge is not an oxidation state: in a salt it's usually smaller, and in an alloy it also counts how the atoms share the space.", "Our own script averages the atoms' charges, and gives any maximum of the density on a bond between two like atoms of a non-metal or metalloid to those atoms.", "The remaining notes are on the crystal's structure and ground state.", "The gap in r²SCAN+rVV10 is typically 20 to 30% too narrow, by our tests."], "structure": {"cell": {"a": 4.285, "b": 18.887, "c": 13.505}, "sites": [["Ba", "4a", 0, 0.117, 0], ["Ba", "4a", 0, 0.1254, 0.3498], ["La", "4a", 0, 0.1996, 0.654], ["Al", "4a", 0, 0.4462, 0.2682], ["Se", "4a", 0, 0.0327, 0.6739], ["Se", "4a", 0, 0.2972, 0.0055], ["Se", "4a", 0, 0.3218, 0.3133], ["Se", "4a", 0, 0.3515, 0.6737], ["Se", "4a", 0, 0.4953, 0.9201]], "relaxed_in": "r²SCAN+rVV10", "starting_structure": "a calculated one from the Alexandria database"}, "values": {"mean_charges_e": {"Ba": 1.46, "La": 1.83, "Al": 2.17, "Se": -1.38}, "charges_of_unlike_sites_e": {"Se1": -1.45, "Se2": -1.29, "Se3": -1.42, "Se4": -1.32, "Se5": -1.43}, "mean_basin_volumes_Å3": {"Ba": 27.1, "La": 22.0, "Al": 6.8, "Se": 38.0}}, "ground_state": {"method": "r²SCAN+rVV10", "program": "our DFT code", "energy_above_hull_meV_per_atom": 26, "magnetic_order": "none"}, "run_times": {"this_property": ["Our DFT code, r²SCAN+rVV10 single point with Bader charges (18 atoms, 80 k-points): 30 s on 16 vCPUs (AMD EPYC)."]}}